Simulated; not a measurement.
{"formula": "GeO2", "space_group": "C2", "property": "dielectric response", "method": {"name": "r²SCAN perturbation theory, at 0 K", "program": "dft", "known_error": "In our tests against measurements, in r²SCAN, electronic permittivities of main-group and closed-shell compounds were typically 4% too high (65 crystals), and static ones under 20 were 4% off (85, mostly measured at room temperature)."}, "notes": ["The indices and the reflectance, at normal incidence, hold well below the gap and above the vibrations, and the polarisability is by Clausius and Mossotti's relation. A single permittivity is a mean over directions, and the single index and the reflectance follow from the mean electronic permittivity. The principal indices are listed lowest first, and the birefringence is their spread.", "Tensors have x along a and y in the plane of a and b, and a Born tensor is that of the atom at its site's listed position, with a row for each direction of the field. An element's sites are numbered in the structure's order.", "The listed frequencies are harmonic, at Γ and transverse, with each degenerate set given once. Stability away from Γ wasn't calculated.", "The static permittivity is for a cell that keeps its shape, so it leaves out any part from a piezoelectric strain.", "The remaining notes are on the crystal's structure and ground state.", "The gap in r²SCAN is typically 20 to 30% too narrow, by our tests."], "values": {"static_permittivity": 4.9, "electronic_permittivity": 2.61, "ionic_permittivity": 2.3, "refractive_index": 1.61, "principal_refractive_indices": [1.611, 1.613, 1.619], "birefringence": 0.008, "reflectance_below_the_gap": 0.055, "electronic_polarisability_Å3_per_formula_unit": 4.04, "static_permittivity_tensor": [[5.14, 0, -0.38], [0, 4.62, 0], [-0.38, 0, 4.95]], "electronic_permittivity_tensor": [[2.61, 0, -0.01], [0, 2.6, 0], [-0.01, 0, 2.61]], "born_charges_e": [{"site": "Ge1", "mean": 3.36, "tensor": [[3.3, -0.43, -0.23], [0.45, 3.34, 0.47], [0.14, -0.51, 3.43]]}, {"site": "Ge2", "mean": 3.37, "tensor": [[3.47, 0.36, 0.06], [-0.44, 3.28, -0.49], [-0.3, 0.48, 3.36]]}, {"site": "O1", "mean": -1.7, "tensor": [[-1.0, 0, -0.01], [0, -1.07, 0], [-0.15, 0, -3.01]]}, {"site": "O2", "mean": -1.72, "tensor": [[-1.09, 0, 0.32], [0, -1.08, 0], [0.45, 0, -2.97]]}, {"site": "O3", "mean": -1.67, "tensor": [[-1.06, 0.08, -0.01], [0.05, -2.62, -0.57], [-0.03, -0.59, -1.32]]}, {"site": "O4", "mean": -1.69, "tensor": [[-2.38, -0.71, 0.51], [-0.68, -1.41, 0.29], [0.5, 0.3, -1.27]]}, {"site": "O5", "mean": -1.67, "tensor": [[-2.28, 0.65, -0.49], [0.67, -1.52, 0.28], [-0.46, 0.26, -1.22]]}], "infrared_active_frequencies_cm-1": [31, 52, 98, 145, 175, 177, 182, 219, 232, 266, 280, 281, 285, 292, 294, 310, 320, 404, 444, 503, 528, 548, 559, 562, 589, 837, 841, 865, 868, 872, 950, 951, 972], "permittivity_that_each_adds": [0.0, 0.02, 0.08, 0.04, 0.04, 0.02, 0.02, 0.07, 0.0, 0.1, 0.0, 0.59, 0.24, 0.18, 0.0, 0.01, 0.01, 0.01, 0.02, 0.0, 0.04, 0.06, 0.1, 0.09, 0.0, 0.14, 0.07, 0.08, 0.11, 0.17, 0.0, 0.01, 0.0], "other_optical_frequencies_cm-1": [], "highest_polar_longitudinal_frequency_cm-1": 983}, "measured": ["Measured on GeO2 (P42/mnm): electronic permittivity 4.1 (in the basal plane).", "Measured on GeO2 (P42/mnm): electronic permittivity 4.4 (along c).", "Measured on GeO2 (rutile-type, P42/mnm): highest zone-centre phonon 873 cm⁻¹ (300 K, micro-Raman spectroscopy).", "Measured on GeO2 (rutile, P42/mnm): highest zone-centre phonon 870 cm⁻¹ (single crystal, B2g, Raman).", "Measured on GeO2 (rutile, P42/mnm): highest zone-centre phonon 870 cm⁻¹ (B2g Raman).", "Measured on GeO2 (hexagonal, P3121): refractive index 1.71.", "Measured on GeO2 (amorphous): refractive index 1.6 (glass).", "Measured on GeO2 (amorphous): refractive index 1.607 (at 589 nm).", "Measured on GeO2 (hexagonal, P3121): size of the birefringence 0.04.", "Measured on GeO2 (P42/mnm): static permittivity 14.5 (single crystal, in the basal plane, infrared reflectance).", "Measured on GeO2 (phase not stated): static permittivity 7.44 (in the basal plane, 298 K, infrared)."], "structure": {"cell": {"a": 5.175, "b": 8.785, "c": 8.563, "beta": 93.3}, "sites": [["Ge", "4c", 0.042, 0, 0.1875], ["Ge", "4c", 0.0474, 0.6654, 0.3148], ["O", "2a", 0, 0.0759, 0], ["O", "2b", 0, 0.7378, 0.5], ["O", "4c", 0.0485, 0.809, 0.8172], ["O", "4c", 0.1283, 0.1138, 0.6871], ["O", "4c", 0.1356, 0.505, 0.7393]], "relaxed_in": "r²SCAN", "starting_structure": "a calculated one from the Alexandria database"}, "ground_state": {"method": "r²SCAN", "program": "dft", "energy_above_hull_meV_per_atom": 82, "magnetic_order": "none"}, "notes_on_the_results": {"notes": ["Of the 2.30 that the ions add to the mean permittivity, 0.59 comes from the vibration at 281 cm⁻¹ (kinetic energy 80% O and 20% Ge) and 0.24 from that at 285 cm⁻¹ (68% Ge and 32% O). The polar vibrations' mean frequency, weighted by what each adds and taken over inverse squares, is 275 cm⁻¹. That leaves out those under 98 cm⁻¹, which together add only 0.02.", "The lowest optical vibration's kinetic energy is 53% Ge and 47% O, and the highest one's 90% O.", "The remaining notes are on the crystal's structure and ground state.", "The crystal lies 82 meV per atom above another structure of this formula, one from the Materials Project in space group P4_2/mnm."]}, "run_times": {"this_property": ["r²SCAN DFPT Γ-point phonons, permittivity and Born charges with their ground state (12 atoms, 48 k-points, further k-points of its own for the field's response): 22 s on 16 vCPUs (AMD EPYC)."]}}